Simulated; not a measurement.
{"formula": "Ba2Sr6RhAu", "space_group": "Fm-3m", "property": "Bader charges", "method": {"name": "r²SCAN, with Bader's analysis of the density", "program": "our DFT code", "known_error": "In our tests on over 100 crystals, our DFT code's and VASP's mean charges of an element differed by 0.01 e in the median, and by about 0.3 e at most, in perchlorates, where our DFT code's match a calculation with all the electrons."}, "notes": ["A Bader charge is not an oxidation state: in a salt it's usually smaller, and in an alloy it also counts how the atoms share the space.", "Our own script averages the atoms' charges, and gives any maximum of the density on a bond between two like atoms of a non-metal or metalloid to those atoms.", "Electrons between the atoms, as in an electride, count as an atom's unless the density has a maximum there.", "The values leave out spin–orbit coupling.", "The remaining notes are on the crystal's structure and ground state.", "r²SCAN can give a metal moments that are too large, or that the real one lacks, and can choose the wrong order."], "caution": "Some of these results are doubtful; see the notes after them.", "values": {"mean_charges_e": {"Ba": null, "Sr": 0.89, "Rh": -3.03, "Au": -2.27}, "mean_basin_volumes_Å3": {"Ba": 59.0, "Sr": 34.2, "Rh": 65.4, "Au": 61.4}, "electrons_outside_the_atoms_per_formula_unit": null}, "structure": {"cell": {"a": 12.304}, "sites": [["Ba", "8c", 0.25, 0.25, 0.25], ["Sr", "24e", 0.2427, 0, 0], ["Rh", "4a", 0, 0, 0], ["Au", "4b", 0.5, 0.5, 0.5]], "relaxed_in": "r²SCAN", "starting_structure": "a calculated one from the Alexandria database"}, "ground_state": {"method": "r²SCAN", "program": "our DFT code", "energy_above_hull_meV_per_atom": 29, "magnetic_order": "ferromagnetic"}, "notes_on_the_results": {"notes": ["The density has maxima away from the nuclei, whose 0.61 electrons per formula unit belong to no atom.", "Some are so faint that a small change of the density could remove them. Ba has +0.27 e with them and about +0.17 without, so its charge is not settled.", "The basins leave out 3% of the cell, where the density is under 0.001 electrons per bohr³ or belongs to no atom."]}, "run_times": {"this_property": ["Our DFT code, r²SCAN single point with Bader charges, 2 runs (10 atoms, 6×6×6 k-mesh, spin-polarised): 88 s to 1.9 min each on 4 vCPUs (AMD EPYC)."]}}